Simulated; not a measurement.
{"title": "On β-PbF₂(111), one Pb atom takes 2 acac in exchange for the surface's halide", "sort": "ligand exchange", "process": "A model of a step in thermal atomic layer etching. Materials and reagents are varied systematically, so this pair needn't be a known or workable etch.", "surface": "β-PbF₂(111). The reacting atom is one of the top Pb atoms, chosen for its low coordination. It starts with 7 F as neighbours, of which no F is terminal.", "notation": "Each energy is that of its equation's right side less the left, so it's negative where energy is released. What isn't in square brackets is a gas. acac is acetylacetonate.", "series": [{"series": "On fluorides and fluorinated surfaces, a metal atom takes 2 acac in exchange for the surface's halide", "what_changes": "the surface", "here": "β-PbF₂(111)"}, {"series": "On the (111) face of a fluorite difluoride, a metal atom takes 2 acac in exchange for the surface's halide", "what_changes": "the compound", "here": "PbF₂"}, {"series": "On β-PbF₂(111), one Pb atom takes 2 of an anionic ligand in exchange for the surface's halide", "what_changes": "the ligand", "here": "acac"}, {"series": "On β-PbF₂(111), one Pb atom takes one acac after another", "what_changes": "their number", "here": 2}, {"series": "On fluorides and fluorinated surfaces, a metal atom takes as many acac as its valence", "what_changes": "the surface", "here": "β-PbF₂(111)"}], "method": {"slab": "The slab was cut from the crystal, at r²SCAN+rVV10's lattice, as a stoichiometric and nonpolar one whose ending the learned potential PET-MAD chose. Both its sides were relaxed in r²SCAN+rVV10 before its lowest atoms were held. For this record DFT relaxed all but the 18 held atoms of the slab's 81 (Pb₂₇F₅₄), in a periodic cell of 12.50 by 12.50 Å at 60° (1.35 nm²) that is 27.5 Å high.", "dft": "Plane-wave PAW DFT in our DFT code, with a cutoff of 570 eV (around which the plane waves fade out), the Γ point alone, Gaussian smearing of 0.02 eV and a dipole correction. Each gas is one molecule in a box, at the same cutoff. Structures were converged on r²SCAN+rVV10's own forces, to 0.03 eV/Å unless a doubt says otherwise, by our optimiser, in which a learned potential only chooses the next point. Each energy is then a single point with a search for lower electronic states, magnetic ones included. The values in HSE06-D3(BJ), rev-vdW-DF2, RPBE and ωB97M-V are such single points on r²SCAN+rVV10's structures, and not those methods' own minima or saddles. RPBE has no dispersion term, so can put a state that dispersion binds, as it does a large adsorbed molecule, far too high.", "search": "Each changed surface was searched with the potential PET-MAD-S 1.6, learned from r²SCAN without spin, with D3(BJ) added, in 144 to 528 relaxations from random starts, short hot dynamics, ligands placed anew and hops of anions. Only forms in which every ligand is whole and bonded to the reacting atom, and no other metal atom has moved by over 1.6 Å, were counted. Those counts include a deeper search, from new starts and with more moves of anions, for the surface with 2 acac on its Pb atom and 2 F fewer and the surface without its Pb atom and 2 F. The vacancy was also searched without the limit on moves, which gained 0.1 eV at most. More starts were then made from these states' forms and their relatives' (with other ligands, or more or fewer, on this slab or a like one), and most were first relaxed and ranked with a second learned potential. Such a start led DFT to the given form of [the surface with 2 acac on its Pb atom and 2 F fewer]. This record's counts and times leave out that ranking, and the starts that weren't kept. Molecules' shapes and spins were searched with the learned potential OrbMol-v2. DFT relaxed the lowest one or few of each, and its own lowest is given. A lower form may exist.", "crystal": "The bulk crystal is PbF₂ in the space group Fm-3m, relaxed in r²SCAN+rVV10, with a 6×6×6 mesh of k-points."}, "known_errors": ["This sort missed our check against the temperatures at which chlorosilanes and TiCl₄ begin to etch fluoride powders, which tests only an order. Over 17 cases, the energy of an atom's whole removal from one flat face in r²SCAN+rVV10 put 28 of 38 like pairs (74%) in the measured order, where the mark was 75% and chance gives 50%. Those cases rest on seven slabs, and no other ligand or sort of surface was tested.", "A search with twice the effort and another seed led DFT to a form of one of the changed surfaces over 0.1 eV lower in 11 of 46 repeated cases (by up to 1.33 eV). Those repeats were made without any deeper search. On halides, slabs with 1.5 to 2.1 times the atoms changed 12 cases' energies by 0.076 eV on average (2.1% of their mean size), and by at most 0.22. VASP, on the same structures and where it found the same total moments, changed 26 cases' energies by 0.035 eV on average (1.3% of their mean size), and by at most 0.18. A finer k-mesh changed 24 cases' energies by 0.007 eV on average (0.2% of their mean size), and by at most 0.08.", "With two or more ligands on the atom, one search alone can miss a far lower form. ", "Molecules and crystals passed our check of the changes between like cases, against measured or tabulated enthalpies, which include the vibrations that these energies lack. r²SCAN+rVV10's mean errors, with their shares of the enthalpies' mean size, were 0.17 eV (5%) for 19 sublimations of halides, 0.10 eV (9%) for 13 gaseous dimers and adducts, 0.31 eV (33%) for 9 gas reactions that each exchange two to four F for Cl (half of it from InF₃ alone) and 0.33 eV (35%) for 4 reactions that form gaseous acetylacetonates. In the first two groups its values mostly lie above the enthalpies. On r²SCAN+rVV10's structures the four shares were 4, 8, 50 and 52% in HSE06-D3(BJ); 11, 10, 39 and 46% in rev-vdW-DF2; 43, 42, 41 and 53% in RPBE; 4, 5, 35 and 24% in ωB97M-V.", "Energies are electronic ones, extrapolated to no smearing, with no zero-point, thermal or entropy terms and no spin–orbit coupling. They hold for this slab and coverage, and the slab's size wasn't varied for this case.", "These are differences between minima. No barrier was calculated, nor any decomposition of the ligands, and each gas is the one written molecule, though some would condense or form larger ones."], "doubts": ["Some of these results are doubtful; see the notes after them."], "values": [{"quantity": "energy to take up the last ligand from its acid", "definition": "[the surface with 1 acac on its Pb atom and 1 F fewer] + Hacac → [the surface with 2 acac on its Pb atom and 2 F fewer] + HF", "eV": {"r²SCAN+rVV10": -0.02, "HSE06-D3(BJ)": -0.14, "rev-vdW-DF2": 0.03, "ωB97M-V": -0.14}}, {"quantity": "energy for the atom to leave with its ligands", "definition": "[the surface with 2 acac on its Pb atom and 2 F fewer] → [the surface without its Pb atom and 2 F] + Pb(acac)₂", "eV": {"r²SCAN+rVV10": 2.63, "HSE06-D3(BJ)": 2.91, "rev-vdW-DF2": 2.65, "ωB97M-V": 2.76}}, {"quantity": "energy for the atom to leave as its plain halide", "definition": "[the starting surface] → [the surface without its Pb atom and 2 F] + PbF₂", "eV": {"r²SCAN+rVV10": 2.88, "HSE06-D3(BJ)": 3.24, "rev-vdW-DF2": 3.33, "RPBE": 2.96, "ωB97M-V": 2.92}, "agreement": "The 4 methods with dispersion agree on the sign, and span 0.45 eV, or 16% of r²SCAN+rVV10's value. RPBE, without dispersion, has the same sign as r²SCAN+rVV10."}, {"quantity": "energy of the whole removal from this site", "definition": "[the starting surface] + 2 Hacac → [the surface without its Pb atom and 2 F] + Pb(acac)₂ + 2 HF", "eV": {"r²SCAN+rVV10": 2.5, "HSE06-D3(BJ)": 2.86, "rev-vdW-DF2": 3.13, "RPBE": 3.23, "ωB97M-V": 2.44}, "agreement": "The 4 methods with dispersion agree on the sign, and span 0.69 eV, or 28% of r²SCAN+rVV10's value. RPBE, without dispersion, has the same sign as r²SCAN+rVV10."}, {"quantity": "energy of the whole removal from the bulk crystal", "definition": "[one Pb atom's share of the bulk crystal] + 2 Hacac → Pb(acac)₂ + 2 HF", "eV": {"r²SCAN+rVV10": 2.23, "HSE06-D3(BJ)": 2.12, "rev-vdW-DF2": 2.11, "RPBE": 1.69, "ωB97M-V": 2.07}, "agreement": "The 4 methods with dispersion agree on the sign, and span 0.16 eV, or 7% of r²SCAN+rVV10's value. RPBE, without dispersion, has the same sign as r²SCAN+rVV10."}, {"quantity": "energy to take up the last ligand from another reagent", "definition": "[the surface with 1 acac on its Pb atom and 1 F fewer] + Sn(acac)₂ → [the surface with 2 acac on its Pb atom and 2 F fewer] + SnF(acac)", "eV": {"r²SCAN+rVV10": -0.24, "HSE06-D3(BJ)": -0.37, "rev-vdW-DF2": -0.23, "ωB97M-V": -0.29}}, {"quantity": "energy of the whole removal from this site by that reagent", "definition": "[the starting surface] + 2 Sn(acac)₂ → [the surface without its Pb atom and 2 F] + Pb(acac)₂ + 2 SnF(acac)", "eV": {"r²SCAN+rVV10": 2.04, "HSE06-D3(BJ)": 2.4, "rev-vdW-DF2": 2.61, "RPBE": 2.09, "ωB97M-V": 2.14}, "agreement": "The 4 methods with dispersion agree on the sign, and span 0.57 eV, or 28% of r²SCAN+rVV10's value. RPBE, without dispersion, has the same sign as r²SCAN+rVV10."}], "notes": ["With 1 acac, 1 of the surface's own F has gone to a new site, and that state's energy includes this, on which the methods can differ much.", "In the search for the surface with 2 acac on its Pb atom and 2 F fewer, DFT met a form 0.16 eV lower in which a ligand was no longer bonded to the reacting atom. That form was passed over, so the state may be metastable.", "With 2 acac, 1 of the surface's own F has gone to a new site, and that state's energy includes this, on which the methods can differ much."], "states": {"about": "All of these are r²SCAN+rVV10's, unless a key names another method. An atom's number is its place in the cell, and a bonded neighbour is any atom within about 1.3 times the sum of the covalent radii. A slab's gap and edges are those of the whole thin slab at its k-points, surface states and underside included, so they aren't the material's own. Where a molecule has no bound empty level, its LUMO is a state of its box. The dipole is the whole cell's, and is positive where its positive end is on top. Numbers differ from state to state. Positions are those of the reacting atom, its ligands and their bonded neighbours, or of the atoms around a vacancy, with the vacuum along +z.", "each": [{"state": "the starting surface", "formula": "Pb₂₇F₅₄", "bonded_neighbours_Å": {"Pb26": "F46 2.46, F64 2.48, F66 2.49, F72 2.50, F51 2.57, F37 2.57, F59 2.57"}, "bonds_that_tie_it_to_the_surface_Å": {"Pb26": [2.46, 2.48, 2.49, 2.5, 2.57, 2.57, 2.57]}, "bader_charges_e": {"Pb26": 1.61}, "gap_eV": {"r²SCAN+rVV10": 4.77, "HSE06-D3(BJ)": 5.63}, "band_edges_from_the_vacuum_eV": {"r²SCAN+rVV10": {"highest_filled": -6.68, "lowest_empty": -1.91}, "HSE06-D3(BJ)": {"highest_filled": -7.22, "lowest_empty": -1.59}}, "dipole_e_Å": 0.02, "positions_Å": "Pb26 4.16 7.22 13.39; F37 2.08 8.42 12.50; F46 4.16 7.21 10.93; F51 6.25 8.42 12.49; F59 4.17 4.81 12.49; F64 4.16 9.62 14.04; F66 2.08 6.01 14.03; F72 6.25 6.01 14.04"}, {"state": "the surface with 1 acac on its Pb atom and 1 F fewer", "formula": "Pb₂₇C₅H₇O₂F₅₃", "other_starts_relaxed_by_dft_lie_higher_by_eV": [0.0, 0.0, 0.0], "bonded_neighbours_Å": {"Pb26": "F63 2.36, F50 2.46, F65 2.46, F45 2.57, F71 2.62"}, "bonds_that_tie_it_to_the_surface_Å": {"Pb26": [2.36, 2.46, 2.46, 2.57, 2.62]}, "ligands'_bonds_to_metal_atoms_Å": ["acac: O81–Pb26 2.68, O81–Pb27 2.64, O87–Pb26 2.69"], "rise_from_its_starting_place_Å": -0.09, "bader_charges_e": {"Pb26": 1.59, "O81": -1.25, "O87": -1.26, "sum over the ligands": -0.8}, "gap_eV": {"r²SCAN+rVV10": 3.65, "HSE06-D3(BJ)": 4.45}, "dipole_e_Å": 0.57}, {"state": "the surface with 2 acac on its Pb atom and 2 F fewer", "formula": "Pb₂₇C₁₀H₁₄O₄F₅₂", "other_starts_relaxed_by_dft_lie_higher_by_eV": [0.3], "bonded_neighbours_Å": {"Pb26": "F70 2.34, F59 2.46, F51 2.49, F46 2.63"}, "bonds_that_tie_it_to_the_surface_Å": {"Pb26": [2.34, 2.46, 2.49, 2.63]}, "ligands'_bonds_to_metal_atoms_Å": ["acac: O80–Pb23 2.66, O86–Pb26 2.64", "acac: O94–Pb26 2.73, O100–Pb26 2.65"], "rise_from_its_starting_place_Å": -0.09, "bader_charges_e": {"Pb26": 1.58, "O80": -1.25, "O86": -1.25, "O94": -1.26, "O100": -1.25, "sum over the ligands": -1.6}, "gap_eV": {"r²SCAN+rVV10": 3.55, "HSE06-D3(BJ)": 4.36}, "band_edges_from_the_vacuum_eV": {"r²SCAN+rVV10": {"highest_filled": -5.43, "lowest_empty": -1.88}, "HSE06-D3(BJ)": {"highest_filled": -5.86, "lowest_empty": -1.5}}, "dipole_e_Å": 0.69, "positions_Å": "Pb26 4.20 7.12 13.30; F46 4.05 7.13 10.67; F51 4.78 9.27 12.18; F59 4.07 4.81 12.46; F70 6.24 6.61 12.26; O80 8.66 9.57 14.84; C81 8.19 10.00 15.94; C82 9.00 11.03 16.68; C83 6.95 9.60 16.48; C84 6.00 8.77 15.86; C85 4.71 8.48 16.59; O86 6.13 8.27 14.70; H87 10.02 10.65 16.82; H88 9.08 11.93 16.06; H89 8.58 11.30 17.64; H90 6.69 10.01 17.45; H91 4.69 8.88 17.60; H92 3.88 8.92 16.03; H93 4.54 7.40 16.61; O94 2.09 6.26 14.80; C95 1.98 5.62 15.90; C96 0.62 5.65 16.56; C97 2.99 4.86 16.50; C98 4.33 4.71 16.08; C99 5.19 3.72 16.83; O100 4.88 5.32 15.11; H101 0.34 6.69 16.75; H102 -0.13 5.25 15.87; H103 0.59 5.09 17.49; H104 2.72 4.32 17.40; H105 5.21 2.79 16.24; H106 6.21 4.09 16.90; H107 4.80 3.48 17.82"}, {"state": "Hacac", "formula": "C₅H₈O₂", "bonded_neighbours_Å": {"H1": "O8 1.03"}, "bader_charges_e": {"H1": 0.65, "O8": -1.2}}, {"state": "HF", "formula": "HF", "bonded_neighbours_Å": {"H1": "F2 0.92"}, "bader_charges_e": {"H1": 0.72, "F2": -0.72}}, {"state": "the surface without its Pb atom and 2 F", "formula": "Pb₂₆F₅₂", "other_starts_relaxed_by_dft_lie_higher_by_eV": [0.0, 0.25, 0.3, 0.65], "bonded_neighbours_Å": {"F50": "Pb20 2.33, Pb26 2.54, Pb12 2.54", "F45": "Pb12 2.37, Pb16 2.39, Pb5 2.52", "F58": "Pb25 2.28, Pb16 2.54, Pb19 2.54", "F63": "Pb26 2.42, Pb24 2.44", "Pb12": "F45 2.37, F35 2.44, F46 2.49, F50 2.54, F53 2.55, F48 2.58", "Pb26": "F53 2.32, F63 2.42, F42 2.43, F28 2.47, F50 2.54", "Pb16": "F45 2.39, F47 2.47, F58 2.54, F33 2.54, F48 2.55, F57 2.61", "Pb19": "F60 2.29, F57 2.37, F69 2.42, F62 2.50, F67 2.51, F58 2.54"}, "gap_eV": {"r²SCAN+rVV10": 4.49, "HSE06-D3(BJ)": 5.12}, "dipole_e_Å": 0.52, "positions_Å": "Pb12 6.17 8.35 10.04; Pb16 4.12 4.87 10.03; Pb19 6.11 3.58 13.36; Pb26 6.07 10.81 13.14; F45 4.17 7.19 10.60; F50 6.45 8.37 12.56; F58 3.92 4.55 12.54; F63 3.94 10.31 12.09"}, {"state": "Pb(acac)₂", "formula": "PbC₁₀H₁₄O₄", "bonded_neighbours_Å": {"Pb1": "O8 2.26, O22 2.26, O2 2.36, O16 2.36"}, "bader_charges_e": {"Pb1": 1.41, "O2": -1.23, "O8": -1.22, "O16": -1.23, "O22": -1.23}, "homo_lumo_gap_eV": {"r²SCAN+rVV10": 3.79, "HSE06-D3(BJ)": 4.6}, "positions_Å": "Pb1 10.24 10.15 11.51; O2 12.45 10.79 11.01; C3 12.93 10.88 9.84; C4 14.43 10.74 9.73; C5 12.19 11.12 8.67; C6 10.82 11.36 8.61; C7 10.20 11.74 7.29; O8 9.99 11.29 9.58; H9 14.91 11.41 10.44; H10 14.80 10.93 8.73; H11 14.70 9.72 10.03; H12 12.74 11.20 7.75; H13 10.93 11.83 6.49; H14 9.67 12.69 7.41; H15 9.45 10.99 7.03; O16 8.28 9.22 10.57; C17 8.21 8.67 9.44; C18 6.85 8.67 8.79; C19 9.29 8.06 8.76; C20 10.59 7.91 9.25; C21 11.58 7.11 8.46; O22 11.04 8.39 10.34; H23 6.12 8.28 9.50; H24 6.82 8.08 7.87; H25 6.57 9.70 8.57; H26 9.07 7.61 7.80; H27 11.16 6.69 7.55; H28 11.98 6.31 9.08; H29 12.42 7.76 8.20"}, {"state": "PbF₂", "formula": "PbF₂", "bonded_neighbours_Å": {"Pb1": "F2 2.04, F3 2.04"}, "bader_charges_e": {"Pb1": 1.42, "F3": -0.71}}, {"state": "Sn(acac)₂", "formula": "SnC₁₀H₁₄O₄", "bonded_neighbours_Å": {"Sn1": "O8 2.15, O22 2.15, O2 2.26, O16 2.26"}, "bader_charges_e": {"Sn1": 1.45, "O22": -1.25}}, {"state": "SnF(acac)", "formula": "SnC₅H₇O₂F", "bonded_neighbours_Å": {"Sn1": "F2 1.96, O9 2.13, O3 2.13"}, "bader_charges_e": {"Sn1": 1.44, "F2": -0.76, "O9": -1.25}}]}, "notes_on_the_results": {"doubts": ["With a first anionic ligand this site rebuilds locally, which in three cases gained only 0.1 to 0.2 eV in r²SCAN+rVV10. The other methods probably differ mostly over that, and not over the exchange. The vacancy rebuilds likewise.", "In the surface with 2 acac on its Pb atom and 2 F fewer the ligands come within 2.9 Å of their periodic images, so its energy is that of a crowded layer.", "Against the bulk crystal the vacancy costs 0.27 eV in r²SCAN+rVV10 but 0.74 in HSE06-D3(BJ), so its form may be peculiar to the former."]}, "run_times": ["r²SCAN+rVV10 relaxation in our DFT code, with the learned potential PET-MAD choosing the steps, 19 runs (78 to 107 atoms): 27 to 210 s each on 16 vCPUs (AMD EPYC, AMD EPYC 9755, Intel Xeon).", "r²SCAN+rVV10 single point in our DFT code, with a search for lower electronic states, 19 runs (78 to 107 atoms): 44 to 166 s each on 16 vCPUs (AMD EPYC, AMD EPYC 9755, Intel Xeon, Intel Xeon 6975P-C, Intel Xeon Platinum 8488C).", "search for low forms with the learned potential PET-MAD and D3(BJ), 7 runs (78 to 107 atoms): 880 to 4,477 s each on 16 vCPUs (AMD EPYC, Intel Xeon).", "search for low forms with the learned potential PET-MAD and D3(BJ) (81 atoms): 1,565 s on 32 vCPUs (AMD EPYC).", "rev-vdW-DF2 single point in our DFT code, with a search for lower electronic states, 5 runs (78 to 107 atoms): 28 to 112 s each on 16 vCPUs (AMD EPYC, AMD EPYC 9755, Intel Xeon).", "RPBE single point in our DFT code, with a search for lower electronic states, 5 runs (78 to 107 atoms): 20 to 96 s each on 16 vCPUs (AMD EPYC, AMD EPYC 9755, Intel Xeon, Intel Xeon 6975P-C).", "HSE06-D3(BJ) single point in our DFT code, with a search for lower electronic states (81 atoms): 15 s on one H200.", "ωB97M-V single point in our DFT code, with a search for lower electronic states (81 atoms): 24 s on one H200.", "HSE06-D3(BJ) single point in our DFT code, with a search for lower electronic states, 2 runs (94 to 107 atoms): 16 to 17 s each on one H100.", "ωB97M-V single point in our DFT code, with a search for lower electronic states, 2 runs (94 to 107 atoms): 33 to 43 s each on one H100.", "search for a molecule's low forms with the learned potential OrbMol-v2, 6 runs (2 to 29 atoms): 13 to 932 s each on 8 vCPUs (AMD EPYC).", "r²SCAN+rVV10 relaxation of a molecule in our DFT code, with the learned potential OrbMol-v2 choosing the steps, 6 runs (2 to 29 atoms): 12 to 823 s each on 16 vCPUs (AMD EPYC).", "r²SCAN+rVV10 single point of a molecule in our DFT code, with a search for lower electronic states, 4 runs (2 to 16 atoms): 32 to 53 s each on 8 vCPUs (AMD EPYC).", "rev-vdW-DF2 single point of a molecule in our DFT code, with a search for lower electronic states, 4 runs (2 to 16 atoms): 18 to 34 s each on 8 vCPUs (AMD EPYC).", "RPBE single point of a molecule in our DFT code, with a search for lower electronic states, 4 runs (2 to 16 atoms): 9 to 20 s each on 8 vCPUs (AMD EPYC).", "HSE06-D3(BJ) single point of a molecule in our DFT code, with a search for lower electronic states, 3 runs (15 to 29 atoms): 13 to 19 s each on one H200.", "ωB97M-V single point of a molecule in our DFT code, with a search for lower electronic states, 3 runs (15 to 29 atoms): 21 to 29 s each on one H200.", "HSE06-D3(BJ) single point of a molecule in our DFT code, with a search for lower electronic states, 2 runs (2 to 3 atoms): 19 to 27 s each on 8 vCPUs (AMD EPYC).", "ωB97M-V single point of a molecule in our DFT code, with a search for lower electronic states, 2 runs (2 to 3 atoms): 59 to 66 s each on 8 vCPUs (AMD EPYC).", "HSE06-D3(BJ) single point in our DFT code, with a search for lower electronic states, 2 runs (78 atoms): 215 to 240 s each on 16 vCPUs (AMD EPYC, Intel Xeon).", "ωB97M-V single point in our DFT code, with a search for lower electronic states, 2 runs (78 atoms): 527 to 696 s each on 16 vCPUs (AMD EPYC).", "r²SCAN+rVV10 single point of a molecule in our DFT code, with a search for lower electronic states, 2 runs (29 atoms): 47 to 137 s each on 16 vCPUs (AMD EPYC, Intel Xeon).", "rev-vdW-DF2 single point of a molecule in our DFT code, with a search for lower electronic states, 2 runs (29 atoms): 32 to 52 s each on 16 vCPUs (AMD EPYC, AMD EPYC 9755).", "RPBE single point of a molecule in our DFT code, with a search for lower electronic states, 2 runs (29 atoms): 17 to 26 s each on 16 vCPUs (AMD EPYC, Intel Xeon 6975P-C).", "HSE06-D3(BJ) single point of a molecule in our DFT code, with a search for lower electronic states (29 atoms): 13 s on one H100.", "ωB97M-V single point of a molecule in our DFT code, with a search for lower electronic states (29 atoms): 23 s on one H100.", "r²SCAN+rVV10 single point of the bulk crystal in our DFT code, with a search for lower electronic states (3 atoms): 4 s on 16 vCPUs (AMD EPYC).", "rev-vdW-DF2 single point of the bulk crystal in our DFT code, with a search for lower electronic states (3 atoms): 3 s on 16 vCPUs (AMD EPYC).", "RPBE single point of the bulk crystal in our DFT code, with a search for lower electronic states (3 atoms): 3 s on 16 vCPUs (AMD EPYC).", "HSE06-D3(BJ) single point of the bulk crystal in our DFT code, with a search for lower electronic states (3 atoms): 36 s on 16 vCPUs (AMD EPYC).", "ωB97M-V single point of the bulk crystal in our DFT code, with a search for lower electronic states (3 atoms): 15 s on one H200."]}